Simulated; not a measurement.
{"material": "monolayer SnO on Au(111)", "family": "contacts to monolayer semiconductors", "design": {"channel": "SnO", "contact": "Au", "face": null}, "system": "monolayer SnO on Au(111)", "channel": "SnO", "contact": "Au", "contact_structure": "fcc", "contact_face": "(111)", "method": "One unstrained sheet on a slab of the contact, relaxed in r²SCAN+rVV10 by our DFT code, with 0.1 eV of Gaussian smearing, from a structure that the learned potential PET-MAD had chosen and relaxed. The free sheet's HSE06 band edges, with spin–orbit shifts from r²SCAN in VASP, are placed by the electrostatic potential at the sheet's innermost atoms. The values are the cells' weighted mean.", "check_against_measurements": {"summary": "Against published spectra of 18 monolayers on clean conductors (such as those of Bruix et al.), hole barriers were 0.20 eV off (root mean square, and 0.64 at worst), and the change from one channel to another 0.13 eV off, while three monolayer transistors' electron barriers (Xing et al. and Liu et al.) were 0.16 to 0.63 eV under the calculated ones. The change from one contact to another is much less sure: in those spectra it was 0.23 eV off, no better than predicting no change (0.20), and in devices, mostly of thicker flakes that were calculated as one sheet, it was 0.34 eV off against 0.42, a gain that rests on one laboratory's series, with only 5 of 14 large calculated changes measured at half their size or more. One more measured contact gave no result, as its relaxation didn't settle. A later comparison, with one spectrum each of MoSSe, WSSe, PtTe₂, phosphorene, arsenene and PbI₂ (such as that of Sakano et al.), was worse: their hole barriers were 0.38 eV off (0.73 for phosphorene), and a change of channel 0.41 eV, against 0.73 for predicting none. Beyond those, only the dichalcogenides of Mo and W, PtSe₂, InSe and GaSe were compared. The other properties, the metallic compounds and most of the other contacts weren't.", "properties": {"electron barrier": {"bar": "missed, with an error of 0.23 eV in a change of contact in spectra, against 0.20 for predicting no change, though it met the bar in devices and, over all the spectra, for a change of channel", "least_change_taken_as_resolved": "0.45 eV"}, "hole barrier": {"bar": "missed, with an error of 0.23 eV in a change of contact in spectra, against 0.20 for predicting no change, though it met the bar in devices and, over all the spectra, for a change of channel", "least_change_taken_as_resolved": "0.45 eV"}}, "failed": {"a barrier's change between two contacts, against spectra": "an error in a change of 0.23 eV, against a bar of 0.40 and 0.20 for predicting no change, though it beat that against devices"}}, "limits": "This is an ideal, clean and static contact to an undoped sheet, unlike a metal that is evaporated straight onto one. The free sheet's edges are moved rigidly, which leaves out the contact's screening of the gap and the mixing of their states. Barriers read from transistors can be far lower. Only pure Fe, Co and Ni have spin, and no charge density wave is looked for, though a contact's free top layer can relax into one. The sheet can shift one thin slab's work function by up to about 0.3 eV.", "caution": "Some of these results are doubtful; see the notes after them.", "definitions": "The electron barrier is the sheet's conduction edge less the Fermi level, and the hole barrier the Fermi level less its valence edge. The spacing is between the two facing planes of atoms. The work of separation parts the two without letting either relax.", "free_sheet": {"structure": "litharge type", "lattice_A": [3.755, 3.755], "ionisation_energy_eV": 6.131, "electron_affinity_eV": 2.143}, "values": {"electron_barrier_eV": 1.461, "hole_barrier_eV": 2.528, "work_function_of_slab_underside_eV": 5.172, "vacuum_level_change_on_adding_sheet_eV": -1.489, "rigid_work_of_separation_J_per_m2": 1.069, "spacing_between_outer_planes_A": 2.381}, "cells": [{"contact_thickness": "4 planes", "contact_strains": [0.0362, -0.003], "area_A2": 112.79, "weight": 0.5, "values": {"electron_barrier_eV": 1.426, "hole_barrier_eV": 2.562, "work_function_of_slab_underside_eV": 5.167, "vacuum_level_change_on_adding_sheet_eV": -1.517, "rigid_work_of_separation_J_per_m2": 1.064, "spacing_between_outer_planes_A": 2.385}, "largest_force_eV_per_A": 0.028, "structure_from_learned_potential": {"cell_A": [[7.51, 7.51, 0.0], [-7.51, 7.51, 0.0], [0.0, 0.0, 25.896]], "symbols": ["Sn", "Sn", "O", "O", "Sn", "Sn", "O", "O", "Sn", "Sn", "O", "O", "Sn", "Sn", "O", "O", "Sn", "Sn", "O", "O", "Sn", "Sn", "O", "O", "Sn", "Sn", "O", "O", "Sn", "Sn", "O", "O", "Au", "Au", "Au", "Au", "Au", "Au", "Au", "Au", "Au", "Au", "Au", "Au", "Au", "Au", "Au", "Au", "Au", "Au", "Au", "Au", "Au", "Au", "Au", "Au", "Au", "Au", "Au", "Au", "Au", "Au", "Au", "Au", "Au", "Au", "Au", "Au", "Au", "Au", "Au", "Au", "Au", "Au", "Au", "Au", "Au", "Au", "Au", "Au", "Au", "Au", "Au", "Au", "Au", "Au", "Au", "Au", "Au", "Au", "Au", "Au"], "positions_A": [[0.438, 10.509, 18.89], [2.284, 12.421, 16.566], [0.411, 12.429, 17.775], [2.281, 10.535, 17.667], [0.434, 14.354, 18.873], [2.282, 16.193, 16.474], [0.4, 16.173, 17.596], [2.286, 14.321, 17.654], [4.127, 6.842, 18.881], [6.029, 8.597, 16.443], [4.153, 8.658, 17.598], [6.033, 6.811, 17.733], [4.193, 10.523, 18.806], [6.029, 12.428, 16.443], [4.157, 12.424, 17.674], [6.027, 10.538, 17.574], [4.189, 14.326, 18.807], [6.035, 16.264, 16.471], [4.16, 16.202, 17.614], [6.03, 14.31, 17.579], [4.127, 18.016, 18.896], [6.034, 19.932, 16.678], [4.151, 19.936, 17.785], [6.036, 18.052, 17.757], [7.864, 10.522, 18.81], [9.784, 12.417, 16.581], [7.903, 12.421, 17.675], [9.784, 10.536, 17.686], [7.871, 14.322, 18.812], [9.783, 16.179, 16.474], [7.907, 16.196, 17.618], [9.779, 14.314, 17.67], [4.507, 7.518, 14.17], [3.072, 5.005, 14.101], [1.507, 2.506, 14.162], [0.009, 0.004, 14.17], [3.005, 10.016, 14.16], [1.476, 7.474, 14.145], [0.081, 4.986, 14.184], [-1.496, 2.548, 14.128], [1.432, 12.507, 14.099], [-0.018, 9.982, 14.167], [-1.504, 7.416, 14.117], [-3.076, 4.984, 14.194], [-1.504, 12.515, 14.1], [-2.989, 9.982, 14.163], [-4.477, 7.468, 14.143], [6.008, 6.675, 11.764], [-3.004, 11.682, 11.764], [-4.506, 9.179, 11.764], [-6.008, 6.675, 11.764], [4.506, 9.179, 11.764], [3.004, 6.675, 11.764], [1.502, 4.172, 11.764], [0.0, 1.669, 11.764], [3.004, 11.682, 11.764], [1.502, 9.179, 11.764], [0.0, 6.675, 11.764], [-1.502, 4.172, 11.764], [0.0, 11.682, 11.764], [-1.502, 9.179, 11.764], [-3.004, 6.675, 11.764], [0.0, 13.351, 9.397], [-1.502, 10.847, 9.397], [-3.004, 8.344, 9.397], [-4.506, 5.841, 9.397], [6.008, 8.344, 9.397], [4.506, 5.841, 9.397], [3.004, 3.338, 9.397], [-6.008, 8.344, 9.397], [-3.004, 3.338, 9.397], [3.004, 8.344, 9.397], [1.502, 5.841, 9.397], [0.0, 3.338, 9.397], [1.502, 10.847, 9.397], [0.0, 8.344, 9.397], [-1.502, 5.841, 9.397], [1.502, 12.516, 7.0], [0.0, 10.013, 7.0], [-1.502, 7.51, 7.0], [-3.004, 5.006, 7.0], [0.0, 0.0, 7.0], [-1.502, 12.516, 7.0], [-3.004, 10.013, 7.0], [-4.506, 7.51, 7.0], [-1.502, 2.503, 7.0], [4.506, 7.51, 7.0], [3.004, 5.006, 7.0], [1.502, 2.503, 7.0], [3.004, 10.013, 7.0], [1.502, 7.51, 7.0], [0.0, 5.006, 7.0]]}, "structure_after_dft": {"cell_A": [[7.51, 7.51, 0.0], [-7.51, 7.51, 0.0], [0.0, 0.0, 25.896]], "symbols": ["Sn", "Sn", "O", "O", "Sn", "Sn", "O", "O", "Sn", "Sn", "O", "O", "Sn", "Sn", "O", "O", "Sn", "Sn", "O", "O", "Sn", "Sn", "O", "O", "Sn", "Sn", "O", "O", "Sn", "Sn", "O", "O", "Au", "Au", "Au", "Au", "Au", "Au", "Au", "Au", "Au", "Au", "Au", "Au", "Au", "Au", "Au", "Au", "Au", "Au", "Au", "Au", "Au", "Au", "Au", "Au", "Au", "Au", "Au", "Au", "Au", "Au", "Au", "Au", "Au", "Au", "Au", "Au", "Au", "Au", "Au", "Au", "Au", "Au", "Au", "Au", "Au", "Au", "Au", "Au", "Au", "Au", "Au", "Au", "Au", "Au", "Au", "Au", "Au", "Au", "Au", "Au"], "positions_A": [[0.418, 10.499, 18.865], [2.247, 12.437, 16.537], [0.384, 12.44, 17.805], [2.257, 10.542, 17.651], [0.42, 14.382, 18.86], [2.278, 16.199, 16.444], [0.397, 16.202, 17.587], [2.265, 14.334, 17.649], [4.138, 6.875, 18.866], [6.032, 8.63, 16.407], [4.157, 8.69, 17.586], [6.032, 6.84, 17.716], [4.184, 10.556, 18.768], [6.031, 12.435, 16.369], [4.124, 12.433, 17.619], [6.031, 10.574, 17.558], [4.187, 14.314, 18.767], [6.034, 16.25, 16.42], [4.167, 16.186, 17.596], [6.032, 14.29, 17.553], [4.142, 18.005, 18.871], [6.031, 19.95, 16.657], [4.172, 19.95, 17.816], [6.033, 18.046, 17.717], [7.875, 10.555, 18.772], [9.821, 12.436, 16.551], [7.94, 12.432, 17.624], [9.808, 10.542, 17.661], [7.874, 14.313, 18.771], [9.785, 16.191, 16.444], [7.898, 16.185, 17.598], [9.799, 14.333, 17.658], [4.51, 7.524, 14.122], [3.103, 5.007, 14.051], [1.494, 2.486, 14.097], [-0.0, 0.012, 14.121], [3.012, 9.996, 14.094], [1.468, 7.495, 14.089], [0.127, 4.986, 14.141], [-1.503, 2.567, 14.069], [1.398, 12.513, 14.052], [-0.021, 9.989, 14.112], [-1.506, 7.395, 14.056], [-3.126, 4.985, 14.152], [-1.506, 12.523, 14.047], [-2.985, 9.99, 14.111], [-4.473, 7.491, 14.085], [6.008, 6.675, 11.739], [-3.004, 11.682, 11.739], [-4.506, 9.179, 11.739], [-6.008, 6.675, 11.739], [4.506, 9.179, 11.739], [3.004, 6.675, 11.739], [1.502, 4.172, 11.739], [0.0, 1.669, 11.739], [3.004, 11.682, 11.739], [1.502, 9.179, 11.739], [0.0, 6.675, 11.739], [-1.502, 4.172, 11.739], [0.0, 11.682, 11.739], [-1.502, 9.179, 11.739], [-3.004, 6.675, 11.739], [0.0, 13.351, 9.429], [-1.502, 10.847, 9.429], [-3.004, 8.344, 9.429], [-4.506, 5.841, 9.429], [6.008, 8.344, 9.429], [4.506, 5.841, 9.429], [3.004, 3.338, 9.429], [-6.008, 8.344, 9.429], [-3.004, 3.338, 9.429], [3.004, 8.344, 9.429], [1.502, 5.841, 9.429], [0.0, 3.338, 9.429], [1.502, 10.847, 9.429], [0.0, 8.344, 9.429], [-1.502, 5.841, 9.429], [1.502, 12.516, 7.094], [0.0, 10.013, 7.094], [-1.502, 7.51, 7.094], [-3.004, 5.006, 7.094], [0.0, 0.0, 7.094], [-1.502, 12.516, 7.094], [-3.004, 10.013, 7.094], [-4.506, 7.51, 7.094], [-1.502, 2.503, 7.094], [4.506, 7.51, 7.094], [3.004, 5.006, 7.094], [1.502, 2.503, 7.094], [3.004, 10.013, 7.094], [1.502, 7.51, 7.094], [0.0, 5.006, 7.094]]}}, {"contact_thickness": "5 planes", "contact_strains": [0.0362, -0.003], "area_A2": 112.79, "weight": 0.5, "values": {"electron_barrier_eV": 1.495, "hole_barrier_eV": 2.493, "work_function_of_slab_underside_eV": 5.178, "vacuum_level_change_on_adding_sheet_eV": -1.462, "rigid_work_of_separation_J_per_m2": 1.075, "spacing_between_outer_planes_A": 2.376}, "largest_force_eV_per_A": 0.024, "structure_from_learned_potential": {"cell_A": [[7.51, 7.51, 0.0], [-7.51, 7.51, 0.0], [0.0, 0.0, 28.261]], "symbols": ["Sn", "Sn", "O", "O", "Sn", "Sn", "O", "O", "Sn", "Sn", "O", "O", "Sn", "Sn", "O", "O", "Sn", "Sn", "O", "O", "Sn", "Sn", "O", "O", "Sn", "Sn", "O", "O", "Sn", "Sn", "O", "O", "Au", "Au", "Au", "Au", "Au", "Au", "Au", "Au", "Au", "Au", "Au", "Au", "Au", "Au", "Au", "Au", "Au", "Au", "Au", "Au", "Au", "Au", "Au", "Au", "Au", "Au", "Au", "Au", "Au", "Au", "Au", "Au", "Au", "Au", "Au", "Au", "Au", "Au", "Au", "Au", "Au", "Au", "Au", "Au", "Au", "Au", "Au", "Au", "Au", "Au", "Au", "Au", "Au", "Au", "Au", "Au", "Au", "Au", "Au", "Au", "Au", "Au", "Au", "Au", "Au", "Au", "Au", "Au", "Au", "Au", "Au", "Au", "Au", "Au", "Au"], "positions_A": [[0.438, 10.508, 21.254], [2.287, 12.42, 18.933], [0.412, 12.428, 20.142], [2.283, 10.534, 20.034], [0.436, 14.354, 21.238], [2.283, 16.193, 18.84], [0.402, 16.173, 19.961], [2.287, 14.32, 20.02], [4.128, 6.843, 21.246], [6.031, 8.598, 18.809], [4.155, 8.658, 19.963], [6.035, 6.811, 20.098], [4.194, 10.522, 21.174], [6.031, 12.427, 18.811], [4.158, 12.423, 20.042], [6.029, 10.538, 19.945], [4.19, 14.326, 21.174], [6.036, 16.262, 18.836], [4.162, 16.201, 19.979], [6.032, 14.308, 19.948], [4.13, 18.014, 21.261], [6.036, 19.932, 19.046], [4.153, 19.935, 20.151], [6.037, 18.051, 20.12], [7.867, 10.521, 21.178], [9.786, 12.417, 18.948], [7.906, 12.42, 20.043], [9.786, 10.535, 20.052], [7.873, 14.323, 21.179], [9.785, 16.178, 18.841], [7.909, 16.196, 19.982], [9.781, 14.314, 20.036], [4.508, 7.521, 16.535], [3.073, 5.006, 16.468], [1.508, 2.508, 16.53], [0.008, 0.006, 16.534], [3.005, 10.019, 16.528], [1.476, 7.475, 16.512], [0.082, 4.988, 16.55], [-1.496, 2.554, 16.497], [1.431, 12.508, 16.466], [-0.019, 9.983, 16.531], [-1.504, 7.414, 16.483], [-3.076, 4.986, 16.56], [-1.504, 12.516, 16.468], [-2.988, 9.982, 16.527], [-4.477, 7.469, 16.509], [6.008, 6.675, 14.127], [-3.004, 11.682, 14.127], [-4.506, 9.179, 14.127], [-6.008, 6.675, 14.127], [4.506, 9.179, 14.127], [3.004, 6.675, 14.127], [1.502, 4.172, 14.127], [0.0, 1.669, 14.127], [3.004, 11.682, 14.127], [1.502, 9.179, 14.127], [0.0, 6.675, 14.127], [-1.502, 4.172, 14.127], [0.0, 11.682, 14.127], [-1.502, 9.179, 14.127], [-3.004, 6.675, 14.127], [0.0, 13.351, 11.758], [-1.502, 10.847, 11.758], [-3.004, 8.344, 11.758], [-4.506, 5.841, 11.758], [6.008, 8.344, 11.758], [4.506, 5.841, 11.758], [3.004, 3.338, 11.758], [-6.008, 8.344, 11.758], [-3.004, 3.338, 11.758], [3.004, 8.344, 11.758], [1.502, 5.841, 11.758], [0.0, 3.338, 11.758], [1.502, 10.847, 11.758], [0.0, 8.344, 11.758], [-1.502, 5.841, 11.758], [1.502, 12.516, 9.395], [0.0, 10.013, 9.395], [-1.502, 7.51, 9.395], [-3.004, 5.006, 9.395], [0.0, 0.0, 9.395], [-1.502, 12.516, 9.395], [-3.004, 10.013, 9.395], [-4.506, 7.51, 9.395], [-1.502, 2.503, 9.395], [4.506, 7.51, 9.395], [3.004, 5.006, 9.395], [1.502, 2.503, 9.395], [3.004, 10.013, 9.395], [1.502, 7.51, 9.395], [0.0, 5.006, 9.395], [3.004, 11.682, 7.0], [1.502, 9.179, 7.0], [0.0, 6.675, 7.0], [-1.502, 4.172, 7.0], [-6.008, 6.675, 7.0], [0.0, 11.682, 7.0], [-1.502, 9.179, 7.0], [-3.004, 6.675, 7.0], [0.0, 1.669, 7.0], [6.008, 6.675, 7.0], [-3.004, 11.682, 7.0], [-4.506, 9.179, 7.0], [4.506, 9.179, 7.0], [3.004, 6.675, 7.0], [1.502, 4.172, 7.0]]}, "structure_after_dft": {"cell_A": [[7.51, 7.51, 0.0], [-7.51, 7.51, 0.0], [0.0, 0.0, 28.261]], "symbols": ["Sn", "Sn", "O", "O", "Sn", "Sn", "O", "O", "Sn", "Sn", "O", "O", "Sn", "Sn", "O", "O", "Sn", "Sn", "O", "O", "Sn", "Sn", "O", "O", "Sn", "Sn", "O", "O", "Sn", "Sn", "O", "O", "Au", "Au", "Au", "Au", "Au", "Au", "Au", "Au", "Au", "Au", "Au", "Au", "Au", "Au", "Au", "Au", "Au", "Au", "Au", "Au", "Au", "Au", "Au", "Au", "Au", "Au", "Au", "Au", "Au", "Au", "Au", "Au", "Au", "Au", "Au", "Au", "Au", "Au", "Au", "Au", "Au", "Au", "Au", "Au", "Au", "Au", "Au", "Au", "Au", "Au", "Au", "Au", "Au", "Au", "Au", "Au", "Au", "Au", "Au", "Au", "Au", "Au", "Au", "Au", "Au", "Au", "Au", "Au", "Au", "Au", "Au", "Au", "Au", "Au", "Au"], "positions_A": [[0.433, 10.512, 21.208], [2.278, 12.435, 18.877], [0.408, 12.441, 20.129], [2.279, 10.543, 19.994], [0.441, 14.367, 21.207], [2.28, 16.201, 18.787], [0.406, 16.181, 19.939], [2.29, 14.331, 19.989], [4.124, 6.859, 21.213], [6.035, 8.608, 18.761], [4.154, 8.666, 19.936], [6.036, 6.823, 20.088], [4.193, 10.54, 21.119], [6.031, 12.43, 18.725], [4.149, 12.43, 19.985], [6.032, 10.547, 19.902], [4.2, 14.329, 21.111], [6.035, 16.275, 18.761], [4.167, 16.21, 19.938], [6.031, 14.313, 19.884], [4.132, 18.02, 21.213], [6.035, 19.954, 19.004], [4.154, 19.952, 20.138], [6.035, 18.067, 20.078], [7.869, 10.542, 21.124], [9.794, 12.436, 18.894], [7.915, 12.431, 19.988], [9.79, 10.547, 20.007], [7.861, 14.328, 21.117], [9.787, 16.189, 18.787], [7.9, 16.205, 19.941], [9.777, 14.329, 20.005], [4.496, 7.512, 16.476], [3.117, 4.996, 16.406], [1.476, 2.482, 16.457], [0.016, -0.002, 16.476], [3.028, 9.992, 16.453], [1.447, 7.471, 16.451], [0.117, 4.971, 16.485], [-1.504, 2.554, 16.43], [1.383, 12.501, 16.407], [-0.007, 9.982, 16.467], [-1.506, 7.378, 16.416], [-3.117, 4.97, 16.497], [-1.507, 12.518, 16.397], [-2.997, 9.983, 16.465], [-4.454, 7.468, 16.446], [6.008, 6.675, 14.086], [-3.004, 11.682, 14.086], [-4.506, 9.179, 14.086], [-6.008, 6.675, 14.086], [4.506, 9.179, 14.086], [3.004, 6.675, 14.086], [1.502, 4.172, 14.086], [0.0, 1.669, 14.086], [3.004, 11.682, 14.086], [1.502, 9.179, 14.086], [0.0, 6.675, 14.086], [-1.502, 4.172, 14.086], [0.0, 11.682, 14.086], [-1.502, 9.179, 14.086], [-3.004, 6.675, 14.086], [0.0, 13.351, 11.772], [-1.502, 10.847, 11.772], [-3.004, 8.344, 11.772], [-4.506, 5.841, 11.772], [6.008, 8.344, 11.772], [4.506, 5.841, 11.772], [3.004, 3.338, 11.772], [-6.008, 8.344, 11.772], [-3.004, 3.338, 11.772], [3.004, 8.344, 11.772], [1.502, 5.841, 11.772], [0.0, 3.338, 11.772], [1.502, 10.847, 11.772], [0.0, 8.344, 11.772], [-1.502, 5.841, 11.772], [1.502, 12.516, 9.46], [0.0, 10.013, 9.46], [-1.502, 7.51, 9.46], [-3.004, 5.006, 9.46], [0.0, 0.0, 9.46], [-1.502, 12.516, 9.46], [-3.004, 10.013, 9.46], [-4.506, 7.51, 9.46], [-1.502, 2.503, 9.46], [4.506, 7.51, 9.46], [3.004, 5.006, 9.46], [1.502, 2.503, 9.46], [3.004, 10.013, 9.46], [1.502, 7.51, 9.46], [0.0, 5.006, 9.46], [3.004, 11.682, 7.122], [1.502, 9.179, 7.122], [0.0, 6.675, 7.122], [-1.502, 4.172, 7.122], [-6.008, 6.675, 7.122], [0.0, 11.682, 7.122], [-1.502, 9.179, 7.122], [-3.004, 6.675, 7.122], [0.0, 1.669, 7.122], [6.008, 6.675, 7.122], [-3.004, 11.682, 7.122], [-4.506, 9.179, 7.122], [4.506, 9.179, 7.122], [3.004, 6.675, 7.122], [1.502, 4.172, 7.122]]}}], "notes_on_the_results": {"notes": ["the sheet is chemically bound, by over 1 J/m², so mixed states may lie in its gap, and the barriers only say where the free sheet's edges would lie"]}, "run_times": ["starting structure from the learned potential PET-MAD, 2 runs (92 to 107 atoms): 32 to 47 s each on 16 vCPUs (Intel Xeon).", "r²SCAN+rVV10 relaxation in our DFT code (92 atoms): 823 s on 16 vCPUs (AMD EPYC).", "r²SCAN+rVV10 single point in our DFT code, 2 runs (92 to 107 atoms): 177 to 243 s each on 60 vCPUs (AMD EPYC).", "r²SCAN+rVV10 single points on the whole and its two parts in our DFT code (92 atoms): 194 s on 16 vCPUs (AMD EPYC).", "r²SCAN+rVV10 relaxation in our DFT code (107 atoms): 243 s on 60 vCPUs (AMD EPYC).", "r²SCAN+rVV10 single points on the whole and its two parts in our DFT code (107 atoms): 268 s on 60 vCPUs (Intel Xeon)."]}